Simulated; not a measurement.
{"formula": "Zn3BeSe4", "space_group": "P-43m", "property": "point defect", "of": {"defect": "Al on Zn's site"}, "method": {"name": "r²SCAN supercell at one k-point, searched from several starting structures in PBEsol, corrected for its size, and set against HSE06's band edges", "program": "VASP 6.6.1, with our DFT code for the band edges and the permittivity, and pydefect 0.10.1 for the correction"}, "notes": ["The remaining notes are on the crystal's structure and ground state.", "The gap in r²SCAN is typically 20 to 30% too narrow, by our tests."], "caution": "Some of these results are doubtful; see the notes after them.", "structure": {"cell": {"a": 5.54}, "sites": [["Zn", "3c", 0, 0.5, 0.5], ["Be", "1a", 0, 0, 0], ["Se", "4e", 0.2367, 0.2367, 0.2367]], "relaxed_in": "r²SCAN", "starting_structure": "a calculated one, made by putting other elements into a structure from the Materials Project or the Crystallography Open Database and relaxing it with the learned potential PET-OMat"}, "values": {"host_band_gap_eV": 2.99, "stable_charges": [1, -1], "further_charges_may_be_stable": true, "transition_levels": [{"charges": "+1/-1", "above_valence_band_eV": 2.95, "below_conduction_band_eV": 0.04}], "formation_energy_with_fermi_level_at_valence_band_top_eV": {"+1": -1.55, "-1": 4.36, "-2": 8.3}, "formation_energy_with_fermi_level_in_mid_gap_eV": -0.05, "growth_for_these_energies": {"favours_the_defect": "most", "chemical_potentials_from_elements_at_0_K_eV": {"Al": -0.07, "Zn": 0.0}, "in_equilibrium_with": ["the phases into which the crystal would decompose, in its place", "elemental Zn", "solid ZnSe from the Materials Project", "solid ZnAl₂Se₄ from the Materials Project"]}}, "ground_state": {"method": "r²SCAN", "program": "our DFT code", "energy_above_hull_meV_per_atom": 17, "magnetic_order": "none"}, "notes_on_the_results": {"notes": ["Charges from +1 to −3 were calculated, in a supercell of 48 atoms whose images lie 9.6 Å apart. There, at one mean-value k-point, away from Γ, VASP relaxed 17 defect structures with PBEsol, and then, with r²SCAN, the best at each charge that the defect held. A relaxation stops, often at its first step in the second functional, once it is predicted to gain under 4 meV more in the first or 8 meV in the second, and that gain is counted. One that runs out of steps may have up to 50 meV left. The size correction (after Kumagai and Oba) uses a static permittivity of 9.0.", "Aligned by the mean electrostatic potential, HSE06's valence-band top lies 0.33 eV below r²SCAN's, and its conduction-band bottom 0.18 eV above r²SCAN's, whose gap is 2.48 eV with the supercell's settings. Unless it is said below, a deep level stays put while those edges move, so its depth changes by that edge's shift.", "The level (+1/−1) takes more than one electron at once, but there the charge 0 lies 0.01 eV higher by a hydrogen-like estimate, so near that a negative U isn't shown.", "At a charge of +1, it has 4 Se at 2.40 Å, where Zn had 4 Se at 2.44 Å. At a charge of −1, it has 4 Se at 2.45 to 2.82 Å and 2 Zn at 2.63 to 2.67 Å, where Zn had 4 Se at 2.44 Å, and lies 0.7 Å off the site, and 2 Zn atoms have moved 0.8 to 0.9 Å towards the defect's site.", "These energies put the crystal 17 meV per atom above its competing phases of other formulas, which is within the functional's error, so it is taken as level with them, which narrows the chemical potentials' range or fixes them.", "Where this defect's charge is −2 or −3, an atom has left its site, or a carrier lies some way off, so the defect has no clear centre. The size correction's point charge is then put at whichever of several places, among the defect's parts, makes the correction largest. One point charge describes so extended a defect only roughly, so those energies and their levels are less sure.", "With the Fermi level at the valence-band top, the formation energy is 11.73 eV at a charge of −3. By these runs that charge is never stable, and in a larger cell the defect may not keep it.", "With the Fermi level less than 1.55 eV above the valence-band top its energy is below zero, so it would form until it had pushed the Fermi level back.", "The level (+1/−1) lies so near the conduction-band bottom that the charge −1 may not be stable. Only the nearest neighbours are listed, so longer bonds may be left out. HSE06 often makes so wide a gap too narrow, by a few tenths of an eV or, in the widest, by over 2 eV, so levels may lie further from one edge or both than is given, and one just inside the true gap may be missed. The edges' error also passes into the formation energies of charged states, and of those with a shallow or localised carrier."], "on_the_method": {"known_error": "Twenty donors' levels were 0.15 eV from measured ones on average, but the seven deeper than 0.1 eV were 0.4 off and the worst 1.4; formation energies were 0.5 eV off for Schottky and Frenkel pairs, nearly all in halides, and a like calculation of neutral oxygen vacancies was 0.8 eV off."}}, "run_times": {"this_property": ["Our DFT code, r²SCAN single point (8 atoms, 54 k-points): 6 s on 4 vCPUs (AMD EPYC).", "Our DFT code, HSE06 single point (8 atoms, 54 k-points): 13 s on 16 vCPUs (AMD EPYC).", "Our DFT code, r²SCAN single point with band energies (8 atoms, 108 k-points, bands at 4 k-points): 8 s on 4 vCPUs (AMD EPYC).", "Our DFT code, r²SCAN DFPT Γ-point phonons, permittivity and Born charges with their ground state (8 atoms, 5×5×5 k-mesh, further k-points of its own for the field's response): 22 s on 16 vCPUs (AMD EPYC).", "pydefect, finite-size charge corrections, 21 runs: 2 to 4 s each on 4 vCPUs (AMD EPYC), summing to 77 s.", "Its runs, timed or not, include those on the perfect crystal, and any on an element, but not those behind its hull of competing phases."]}}